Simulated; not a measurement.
{"formula": "Zn3WN4", "space_group": "Pmn2_1", "property": "point defect", "of": {"defect": "Zn on W's site"}, "method": {"name": "DD-RSH-CAM supercell at one k-point, with the atoms held where r²SCAN left them after a search in PBEsol, and corrected for its size", "program": "VASP 6.6.1, with our DFT code for the band gap and the permittivities, and pydefect 0.10.1 for the correction", "known_error": "This sort of defect wasn't checked systematically, but donors' levels deeper than 0.1 eV were 0.4 eV from measured ones on average, and anion vacancies' 0.2 eV."}, "notes": ["Charges from +4 to −4 were calculated, in a supercell of 64 atoms whose images lie 10.1 Å apart. There, at one mean-value k-point, away from Γ, VASP relaxed 36 defect structures with PBEsol, and then, with r²SCAN, the best at each charge that the defect held. A relaxation stops, often at its first step in the second functional, once it is predicted to gain under 4 meV more in the first or 8 meV in the second, and that gain is counted. One that runs out of steps may have up to 50 meV left. The size correction (after Kumagai and Oba) uses a static permittivity of 11.4 to 13.6 by axis.", "Each charge's spin was chosen at a k-point that splits degenerate levels, and in PBEsol unless another came close there, so a higher one may be the true one. This Zn has no valence electron left to give once the defect's charge is −4, so at +2 the further holes are on the host's atoms. Only the nearest neighbours are listed, so longer bonds may be left out.", "The remaining notes are on the crystal's structure and ground state.", "The gap in r²SCAN is typically 20 to 30% too narrow, by our tests."], "caution": "Some of these results are doubtful; see the notes after them.", "values": {"host_band_gap_eV": 4.21, "stable_charges": null, "transition_levels": [{"charges": "+3/+2", "above_valence_band_eV": 0.37, "below_conduction_band_eV": 3.84}, {"charges": "+2/+1", "above_valence_band_eV": 1.62, "below_conduction_band_eV": 2.59}, {"charges": "+1/-2", "above_valence_band_eV": null, "below_conduction_band_eV": null}, {"charges": "-2/-3", "above_valence_band_eV": 2.49, "below_conduction_band_eV": 1.72}, {"charges": "-3/-4", "above_valence_band_eV": 3.17, "below_conduction_band_eV": 1.04}]}, "structure": {"cell": {"a": 6.514, "b": 5.634, "c": 5.309}, "sites": [["Zn", "2a", 0, 0.1676, 0], ["Zn", "4b", 0.2487, 0.3324, 0.4993], ["W", "2a", 0, 0.83, 0.5], ["N", "2a", 0, 0.1433, 0.6163], ["N", "2a", 0, 0.8292, 0.1498], ["N", "4b", 0.2366, 0.6735, 0.6159]], "relaxed_in": "r²SCAN", "starting_structure": "a calculated one from the Materials Project"}, "ground_state": {"method": "r²SCAN", "program": "our DFT code", "energy_above_hull_meV_per_atom": 0, "magnetic_order": "none"}, "notes_on_the_results": {"notes": ["VASP then ran DD-RSH-CAM on nine of the defect's structures and on the perfect cell, with the atoms held. Those are the states that were stable in r²SCAN or might become so, and the hybrid hasn't tested any other charge. The valence-band top is the perfect cell's highest level, moved by r²SCAN's step from its k-point to the true top, and the gap of 4.2 eV is DD-RSH-CAM's by our DFT code. These values leave out spin–orbit coupling, which hardly changes the ground state's gap. DD-RSH-CAM's share of exact exchange falls from 100% at short range to 16% at long range, which is the inverse of the crystal's electronic permittivity, and is half way between at 0.3 Å. Where a band edge is made of d levels whose shell isn't full, DD-RSH-CAM's gap can be far too wide: by 1 to 3 eV in the monoxides from MnO to NiO (Liu et al., 2020, J. Phys.: Condens. Matter 32, 015502). In our tests it is 0.7 eV too wide in TiO₂, whose shell is empty, and in LiCoO₂, whose cobalt has no moment, it is 6.5 eV where HSE06 gives 4.2.", "The study in r²SCAN has these doubts. The energy at a charge of +3 turns on whether one of its orbitals shifts with a band edge from r²SCAN to HSE06, so neither that nor its levels are settled. The closed shell at a charge of 0 came out unstable beside a stable open one, from whose structure it wasn't started. So a lower form or spin of it may have been missed, and its energy and levels aren't settled. That charge may be the lowest in mid-gap, so the energy there isn't settled. Whether a charge more positive than +2 is stable isn't known, since that turns on an energy that this method can't give. The hybrid ran only on its structures, so a level beside a charge of 0 isn't settled here either.", "As the Fermi level rises through the gap, the defect's charge seems to go from +3 to +2, then +1, then −2, then −3, then −4. (+3/+2) lies 0.37 eV above the valence-band top and 3.84 eV below the conduction-band bottom. (+2/+1) lies 1.62 eV above the valence-band top and 2.59 eV below the conduction-band bottom. (+1/−2) isn't settled, and came out 2.28 eV above the valence-band top and 1.92 eV below the conduction-band bottom. It takes more than one electron at once (negative U), and there the charge 0 lies 0.15 eV higher and −1 lies 0.26 eV higher. (−2/−3) lies 2.49 eV above the valence-band top and 1.72 eV below the conduction-band bottom. (−3/−4) lies 3.17 eV above the valence-band top and 1.04 eV below the conduction-band bottom.", "Counting from the valence-band top, the study from r²SCAN's energies, in HSE06's gap of 3.8 eV, has (+3/+2) at 0.27 eV; (+2/+1) at 1.51 eV; (+1/−2) at 1.75 eV; (−2/−3) at 2.34 eV; (−3/−4) at 2.88 eV. That puts (+3/+2) 3.57 eV, (+2/+1) 2.33 eV, (+1/−2) 2.09 eV, (−2/−3) 1.51 eV and (−3/−4) 0.97 eV below HSE06's conduction-band bottom. Not all of that study's levels are settled.", "At a charge of −4, it has 4 N at 2.00 Å, where W had 4 N at 1.87 Å. At a charge of −3, with one unpaired electron and 51% of the atoms' spin on one N, it has 4 N at 1.96 to 2.04 Å, where W had 4 N at 1.87 Å. At a charge of −2, with two unpaired electrons and 70% of the atoms' spin on three N, it has 4 N at 1.93 to 2.03 Å, where W had 4 N at 1.87 Å. At a charge of +1, with one unpaired electron and 59% of the atoms' spin on one N, it has 3 N at 1.83 to 2.05 Å, where W had 4 N at 1.87 Å (of which 1 N is now 2.69 Å away), and lies 0.7 Å off the site, and one N atom has moved 2.1 Å off its site, and two N have formed a bond of 1.21 Å. At a charge of +2, it has 3 N at 1.81 to 2.09 Å, where W had 4 N at 1.87 Å (of which 1 N is now 2.78 Å away), and lies 0.9 Å off the site, and one N atom has moved 2.1 Å off its site, and two N have formed a bond of 1.14 Å.", "At a charge of 0, DD-RSH-CAM leaves a force of 2.7 eV/Å, net of any in the perfect cell, on an atom of a localised state that misses being stable by 0.15 eV, so that state might gain up to some tenths of an eV by relaxing."]}, "run_times": {"this_property": ["Our DFT code, r²SCAN DFPT permittivity and Born charges with their ground state (16 atoms, 48 k-points, further k-points of its own for the field's response): 59 s on 4 vCPUs (Intel Xeon Platinum 8259CL).", "Our DFT code, RPA@r²SCAN dielectric matrix at one q-point with its ground state (16 atoms, 2 k-points, 813 empty bands, 150 eV screening cutoff): 18 s on 16 vCPUs (AMD EPYC).", "Our DFT code, DD-RSH-CAM single point (16 atoms, 54 k-points): 41 s on 16 vCPUs (AMD EPYC).", "Our DFT code, DD-RSH-CAM's screened stand-in single point with band energies (16 atoms, 54 k-points, bands at 6 k-points): 2.0 min on 16 vCPUs (AMD EPYC).", "Our DFT code, r²SCAN single point (16 atoms, 48 k-points): 11 s on 4 vCPUs (AMD EPYC).", "Our DFT code, HSE06 single point with band energies (16 atoms, 54 k-points, bands at 6 k-points): 1.8 min on 16 vCPUs (AMD EPYC).", "Our DFT code, r²SCAN single point with band energies (16 atoms, 108 k-points, bands at 4 k-points): 21 s on 4 vCPUs (AMD EPYC).", "Our DFT code, r²SCAN DFPT Γ-point phonons, permittivity and Born charges with their ground state (16 atoms, 48 k-points, further k-points of its own for the field's response): 45 s on 16 vCPUs (AMD EPYC).", "pydefect, finite-size charge corrections, 53 runs: 1 to 4 s each on 4 vCPUs, summing to 2.3 min.", "Its runs, timed or not, include those on the perfect crystal, and the semilocal search for the defect's structures."]}}